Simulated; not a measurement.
{"formula": "CuC2O2N2H10Cl2", "space_group": "P-1", "property": "altermagnetism and spin splitting", "method": {"name": "r²SCAN+rVV10", "program": "dft", "known_error": "Its classing of a given order agreed with a second analysis for all 137 antiferromagnets in our tests, so it is as sure as the calculated order and structure."}, "notes": ["The remaining notes are on the crystal's structure and ground state.", "Without a U, the gap in r²SCAN+rVV10 of a compound with moments on an open d shell can be several times too narrow.", "r²SCAN+rVV10 can choose the wrong magnetic order, or give one to a crystal that really has none."], "values": {"is_altermagnet": false, "largest_spin_moment_within_a_sphere_μB": 0.61}, "structure": {"cell": {"a": 3.737, "b": 5.561, "c": 8.627, "alpha": 99.93, "beta": 98.71, "gamma": 90.98}, "sites": [["N", "2i", 0.0082, 0.1938, 0.8265], ["H", "2i", 0.0156, 0.6238, 0.1314], ["H", "2i", 0.1035, 0.2311, 0.5422], ["H", "2i", 0.1828, 0.5333, 0.3853], ["H", "2i", 0.2594, 0.1741, 0.7922], ["H", "2i", 0.3655, 0.7871, 0.537], ["Cu", "1a", 0, 0, 0], ["C", "2i", 0.1669, 0.7284, 0.4301], ["O", "2i", 0.2524, 0.8676, 0.3142], ["Cl", "2i", 0.4593, 0.2768, 0.1359]], "relaxed_in": "r²SCAN+rVV10", "starting_structure": "a measured one from the Crystallography Open Database"}, "ground_state": {"method": "r²SCAN+rVV10", "program": "dft", "energy_above_hull_meV_per_atom": 370, "magnetic_order": "antiferromagnetic"}, "notes_on_the_results": {"notes": ["In the calculated order, spins are parallel out to 3.74 Å, and opposed in all of the Cu–Cu pairs at 5.56 Å and in all at 6.65 Å. The real crystal's pattern can be another.", "It isn't an altermagnet, since a translation takes one spin's atoms to the other's, which makes the two spins' bands the same at every k-point. None of the orders that were searched is one."]}}